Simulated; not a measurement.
{"fragment": "CH2CH", "formula": "C2H3", "face": "ScSi(010)", "about": "Part of a network of reactions for the thermal atomic layer deposition of ScSi on itself. The slab was cut from the crystal at rev-vdW-DF2's lattice (a = 3.975, b = 9.870, c = 3.658 Å), and is 7.6 Å thick, with its lowest 50% of atoms held and Sc and Si outermost. In rev-vdW-DF2 it had the lowest surface energy of 26 endings of 9 low-index faces that aren't polar, each in its smallest cell, at chemical potentials midway between those of the film's equilibria with its two neighbouring solids. In rev-vdW-DF2's tests of this slab with Cl, CO and an adatom, a finer k-mesh than the energies' moved an energy of adsorption by up to 0.01 eV (0.6%), a wider cell (where the site was the same) by 0.007 eV (0.3%), and more held layers by 0.02 eV (1.1%), where the percentages are of those energies' mean size. Its low work function can bring the program's warning of density in the vacuum, but 7.5 Å more vacuum moved the energies of HN(CH₃)₂, CH₃ and Br by at most 0.001 eV (0.1% of their binding).", "method": "Plane-wave PAW DFT. rev-vdW-DF2 made the structures and vibrations, from starts that learned potentials proposed, and r²SCAN+rVV10, optB88-vdW and RPBE are single points on those structures. optB88-vdW is close kin to rev-vdW-DF2, so their agreement shows little, and RPBE has no dispersion, so it binds large fragments too weakly. A star marks what is adsorbed. Each fragment is alone in its cell on a clean face, where a film that grows is crowded and rough. Energies are electronic, with no zero-point energy unless they say so. The slab is Sc32Si32, with its lowest 32 atoms held, in a cell of 1.16 nm² by 25 Å, with a dipole correction. Its k-mesh is 2×2 shifted for structures and 3×3 for energies, which are extrapolated from a Gaussian smearing of 0.2 eV. Each energy had a search for lower electronic states. rev-vdW-DF2's also tested for a magnet, and the other methods have spin only where it found one. Free molecules and solids were relaxed in rev-vdW-DF2 too, in cells and meshes of their own, and each method has one cutoff for them and the slab. Atoms count as bonded within 1.22 times the sum of their covalent radii plus 0.1 Å, and hollows of different stacking aren't told apart. Wavenumbers are with the slab held still, so by the reduced mass the stretch of a bond to one of its atoms is too low, by up to about half where that atom is much the lighter.", "search": "The learned potential PET-MAD relaxed 40 starts, which were made by docking it at random sites. It then tried 16 changes to the lowest. Another learned potential relaxed 96 more starts. DFT relaxed 5 of the proposed structures.", "known_errors": ["Against 9 binding energies of H, O and small molecules on Ru, Rh and Ir, derived from measurements, the mean absolute error was 0.33 eV (29% of the mean size) in rev-vdW-DF2, 0.49 (43%) in r²SCAN+rVV10, 0.33 (29%) in optB88-vdW and 0.29 (25%) in RPBE. In rev-vdW-DF2, all of them were too strong. RPBE's error is mostly that of NH₃ and two alkanes, which it binds too weakly or not at all. In rev-vdW-DF2, 7 differences between them of over 0.2 eV (0.61 on average) were 25% off, and 100% had the right sign. So rev-vdW-DF2 missed our pass mark (0.2 eV and 25%, with differences under 50% off and 85% right in sign). Trends between faces are barely tested. No measured case had a halogen, a precursor or a large ligand, or was on Mo or a compound.", "A random 75 early fragments were searched again, about three times as hard and from another seed. In rev-vdW-DF2 that found a state over 0.1 eV lower (3% of a mean formation energy) in 6 of them, by at most 0.8 eV. The larger ones among them had had about 50 to 65 starts on PET-MAD, where later ones have 112."], "formation_energy_eV": {"reaction": "2 CH4(g) → CH2CH* + 2.5 H2(g)", "rev-vdW-DF2": 1.93, "r²SCAN+rVV10": 2.14, "optB88-vdW": 1.82, "RPBE": 2.48, "range": "0.66 eV, 32% of their mean size (0.32 eV without RPBE)", "signs": "agree"}, "in_rev-vdW-DF2": {"bonded": "C to 2 Sc; C to 1 Sc", "bonds_to_the_slab_Å": {"C1–Sc(s)": [2.32, 2.62], "C3–Sc(s)": [2.52]}, "own_bonds_Å": {"C1–H2": 1.11, "C1–C3": 1.36, "C3–H4": 1.1, "C3–H5": 1.11}, "bader_charge_e": -0.78, "bader_charges_e": {"C1": -0.48, "H2": -0.03, "C3": -0.24, "H4": 0.01, "H5": -0.04}, "work_function_eV": {"clean": 2.93, "with_it": 3.13}, "d_band_centre_of_the_bonded_atoms_when_clean_eV": 1.38, "largest_move_of_a_slab_atom_Å": 0.21, "wavenumbers_cm-1": "97 152 215 255 291 442 857 903 989 1186 1330 1485 2816 2865 3002", "poses_and_their_eV_above_it_on_the_structures_mesh": [["C to 2 Sc; C to 1 Sc", 0.0], ["C to 4 Sc and 1 Si; C to 2 Sc", 0.13], ["C to 2 Sc; C to 1 Sc", 0.19], ["C to 2 Sc and 1 Si; C to 2 Sc; H to 1 Sc", 0.43]], "structure_Å": "C1 0.00 0.00 1.94; H2 0.45 -0.87 2.46; C3 0.33 1.18 2.53; H4 0.94 1.30 3.43; H5 -0.11 2.14 2.16; Sc(s) -1.18 -0.91 0.15; Sc(s) 1.10 1.56 0.15"}, "run_times": ["a search for a fragment's poses with the learned potential PET-MAD (69 atoms): 109 s on 16 vCPUs (AMD EPYC).", "relaxations with a learned potential, and not DFT (69 atoms): 9 s on one shared H100.", "rev-vdW-DF2 relaxation of a slab, 6 runs (64 to 69 atoms): 55 to 146 s each on 16 vCPUs (AMD EPYC, Intel Xeon).", "rev-vdW-DF2 single point on a slab, with a search for lower electronic states, 3 runs (64 to 69 atoms): 26 to 248 s each on 16 vCPUs (AMD EPYC, Intel Xeon).", "r²SCAN+rVV10 single point on a slab, with a search for lower electronic states, 2 runs (64 to 69 atoms): 99 to 103 s each on 16 vCPUs (AMD EPYC).", "optB88-vdW single point on a slab, with a search for lower electronic states, 2 runs (64 to 69 atoms): 34 to 160 s each on 16 vCPUs (AMD EPYC, Intel Xeon).", "RPBE single point on a slab, with a search for lower electronic states, 2 runs (64 to 69 atoms): 28 to 48 s each on 16 vCPUs (AMD EPYC, Intel Xeon).", "rev-vdW-DF2 force constants of an adsorbate by finite differences in the DFT code (69 atoms): 382 s on 16 vCPUs (Intel Xeon)."]}